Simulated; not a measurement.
{"formula": "ZnMoO4", "space_group": "P-1", "property": "surface energy and band edges", "of": {"face": "(0 1 0)", "termination": "O, with 2 O at 0.66 Å and Mo at 1.32 Å beneath it as cut"}, "method": {"name": "r²SCAN on a slab, with HSE06 for the band edges that are marked so", "program": "dft", "known_error": "In our tests on ten faces, ionisation energies were on average 0.4 eV off in HSE06 and 0.8 in r²SCAN, and up to 1.1 and 1.7 too low (MgO), and seven faces' affinities 0.3 and 0.4 eV off on average, and up to 0.9 and 1.2; the surface energy is untested."}, "notes": ["The band edges are the crystal's own, and leave out the face's states in the gap.", "The cut isn't flat, but goes round some atoms.", "The cut breaks 9.3 Zn–O (1.99 to 2.06 Å) bonds per nm², for the two new faces together.", "The slab is bare and stoichiometric. A learned potential (PET-OMat) chose its cut and starting positions, from which r²SCAN relaxed it, with its middle held. A reconstruction may have been missed.", "The remaining notes are on the crystal's structure and ground state.", "In a wide-gap oxide of Ti, V, Nb, Ta, Mo or W, the gap in r²SCAN is typically 0 to 15% below the measured edge of absorption, by our tests."], "values": {"surface_energy_J_per_m2": 0.53, "ionisation_energy_eV": 8.8, "electron_affinity_eV": 4.89, "ionisation_energy_hse06_eV": 9.7, "electron_affinity_hse06_eV": 4.6, "gap_at_face_eV": 3.64, "filled_surface_states_above_valence_top_eV": 0.26, "tensile_surface_stress_averaged_over_directions_N_per_m": 0.6, "outer_atoms_move_out_from_slab_middle_A": {"O": 0.33}}, "structure": {"cell": {"a": 6.955, "b": 8.34, "c": 9.695, "alpha": 96.58, "beta": 107.02, "gamma": 101.71}, "sites": [["Zn", "2i", 0.0322, 0.1144, 0.2877], ["Zn", "2i", 0.2537, 0.6952, 0.9099], ["Zn", "2i", 0.4662, 0.3056, 0.512], ["Mo", "2i", 0.0226, 0.2964, 0.625], ["Mo", "2i", 0.3003, 0.3969, 0.1602], ["Mo", "2i", 0.4943, 0.0108, 0.2433], ["O", "2i", 0.0221, 0.123, 0.7141], ["O", "2i", 0.0487, 0.2681, 0.1432], ["O", "2i", 0.1425, 0.2723, 0.4837], ["O", "2i", 0.1523, 0.4805, 0.7531], ["O", "2i", 0.2347, 0.7005, 0.4612], ["O", "2i", 0.2546, 0.5619, 0.0725], ["O", "2i", 0.2643, 0.867, 0.7625], ["O", "2i", 0.3396, 0.9048, 0.0699], ["O", "2i", 0.3507, 0.1372, 0.3181], ["O", "2i", 0.441, 0.289, 0.0768], ["O", "2i", 0.4467, 0.4775, 0.3501], ["O", "2i", 0.4501, 0.135, 0.6465]], "relaxed_in": "r²SCAN", "starting_structure": "a measured one from the Crystallography Open Database", "slab": {"atoms": 108, "thickness_A": 24.1, "surface_cell": {"a": 6.95, "b": 9.7, "gamma": 73.0}}}, "ground_state": {"method": "r²SCAN", "program": "dft", "energy_above_hull_meV_per_atom": 0, "magnetic_order": "none"}, "notes_on_the_results": {"notes": ["Another cut of this face gives 0.41 J/m², as the mean of its two sides."]}, "run_times": {"this_property": ["The learned potential PET-OMat, first guess at the structure, which DFT may not use (36 atoms): 10 s on 4 vCPUs (Intel Xeon).", "The learned potential PET-OMat, screening and relaxations of candidate slabs, 3 runs (at most 128 atoms): from 2.7 min (1 face) to 18 min (13 faces) on 16 vCPUs (AMD EPYC), summing to 25 min.", "r²SCAN relaxation in a fixed cell, 8 runs (6 k-points, cell with vacuum): from 2.8 min (72 atoms, 5 steps) to 12 min (108 atoms, 6 steps) on 16 vCPUs (AMD EPYC), summing to 47 min.", "r²SCAN single point, 16 runs: from 11 s (36 atoms, 24 k-points) to 3.1 min (108 atoms, 9 k-points, cell with vacuum) on 16 vCPUs (AMD EPYC), summing to 18 min.", "r²SCAN single point with band energies, 5 runs: from 13 s (36 atoms, 18 k-points, bands at 1 k-point) to 12 min (108 atoms, 9 k-points, bands at 17 k-points, cell with vacuum) on 16 vCPUs (AMD EPYC), summing to 29 min.", "r²SCAN single point with band energies (36 atoms, 12 k-points, bands at 1 k-point): 19 s on 4 vCPUs (AMD EPYC).", "HSE06 single point with band energies (36 atoms, 12 k-points, bands at 4 k-points): 5.3 min on 16 vCPUs (AMD EPYC).", "HSE06 single point, 2 runs (72 atoms, 4 k-points, cell with vacuum): 15 to 16 min each on 32 vCPUs (AMD EPYC).", "HSE06 single point, 2 runs (72 atoms, 4 k-points, cell with vacuum): 43 to 72 min each on 16 vCPUs (AMD EPYC).", "Together these used 80 vCPU-hours.", "These runs were for 4 cuts of its faces together."]}}